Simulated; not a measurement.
{"material": "amorphous SiO₂/largely crystalline HfO₂ with an oxide layer of 75% Nd and 25% Dy", "family": "dipole layers between amorphous silica and largely crystalline hafnia", "design": {"dopant": "Dy", "codopant": "Nd", "share": 75}, "added_cations_1e14_per_cm2": {"Dy": 1.81, "Nd": 5.44}, "method": "Learned potentials made this structure. NEP89 quenched the two films, and PET-MAD relaxed them, and then, with every mass set to 25 u, melted the middle of the stack at 5000 K, held it at 3200 K for 4.5 ps, cooled it to 1400 K in 9 ps and then to 100 K, and relaxed it. r²SCAN in our DFT code at 500 eV (PAW, Γ point, dipole correction) then relaxed it for up to 12 steps, towards 0.12 eV/Å. Atoms tagged 0 stayed where the potentials put them, and those tagged 2 moved as one body. The undoped stacks' and crystalline oxides' values were calculated beforehand in our DFT code, with the same PAW files. A threshold shift is the vacuum step of a blank, which is the same stack with a layer of HfO₂, less this stack's. The learned potential is poor for open 4f shells, so it melted Y in place of Dy, and only the DFT relaxation tells the two apart. There Dy is trivalent, with its 4f electrons held in the core, so their levels are left out of the gap. The learned potential is poor for open 4f shells, so it melted La in place of Nd, and only the DFT relaxation tells the two apart. There Nd is trivalent, with its 4f electrons held in the core, so their levels are left out of the gap.", "check_against_measurements": "This method missed its check: for six elements, differences between mean shifts were 0.32 V off, where 0.25 was allowed and predicting no change gives 0.44. That supports a large change's direction, and not its size. The other quantities are unchecked. Measured with Dy alone, in other stacks: about −0.25 V from a 1 nm cap, of which an unknown share reached the interface (Van Elshocht et al., Journal of Vacuum Science and Technology B 27, 209, 2009). No measured shift was compared for Nd.", "limits": "There is no silicon channel, gate metal or fixed charge, and the layer was put at the interface by hand. The potentials have no explicit long-range electrostatics. PET-MAD's energies favour large dipoles more than r²SCAN's do, so it probably exaggerates differences between layers. The slab's free faces can set its gap. The melt's height is fixed by an assumed volume for each oxide, which the added thickness mostly repeats.", "note": "This is one small glass. Its step scatters from glass to glass by 0.6 to 1.2 V, depending on the layer, so only the mean of many is a prediction. A state's shares are as our DFT code divides it among the atoms, and another division would give other shares.", "caution": "Some of these results are doubtful; see the notes after them.", "zero_of_the_shifts": "The blank only adds HfO₂ to HfO₂, which should shift nothing, yet its vacuum step lies 0.26 ± 0.05 V from that of the stack with no layer, for an unknown cause. So the zero of these shifts is unsure by about that much, and those from the blank were mostly more negative than the measured ones.", "threshold_shift_of_all_cells_V": {"mean": -0.584, "standard_error": 0.072, "cells": 128, "mean_from_the_stack_with_no_layer": -0.319}, "r2SCAN": {"vacuum_step_hafnia_less_silica_eV": -1.583, "slab_gap_eV": 4.067, "highest_filled_state_shares": {"O": 0.96, "Si": 0.03, "Hf": 0.0, "Nd": 0.01, "Dy": 0.0}, "lowest_empty_state_shares": {"O": 0.47, "Si": 0.0, "Hf": 0.5, "Nd": 0.01, "Dy": 0.01}, "threshold_shift_V": 0.492, "largest_force_left_eV_per_angstrom": 0.314, "dopants": {"Dy": {"effective_coordination_number": 6.29, "oxygen_bond_angstrom": 2.321, "share_of_its_oxygens_on_Si": 0.36, "share_of_its_oxygens_on_Hf": 0.64}, "Nd": {"effective_coordination_number": 4.73, "oxygen_bond_angstrom": 2.372, "share_of_its_oxygens_on_Si": 0.44, "share_of_its_oxygens_on_Hf": 0.6}}, "Si_O_Si_bridges": 42, "oxygens_on_one_Si": 12, "O_O_bonds": 0}, "structure_from_the_learned_potentials": {"cell_angstrom": [10.5, 10.5, 30.0], "elements": "O O O Si O O Si Si O O O O O O Si O O Si Si O O O Si O O Si Si Si Si O O O Si Si O O O O O O O O O Si O Si O O O O O O Si Si Si O Si O Si O Si O O Si O Si Si O O O O O O O Hf Hf O O O Hf O O O Hf O Hf Hf O O O O Hf O Hf O O Hf O Hf O Hf O O Hf O Hf O O O O O O Hf O O O O Hf Hf Hf O O O O O Hf O Hf O O O Hf Hf Hf O O Hf O Hf O O O O O Nd Nd O O Dy Nd O O Nd O O O O O O O Nd Nd Dy O", "tags": "01010100010011000111100111110000001010000111001100110011100000001111001121211112211112222111111121111222212212222111221122211112121121122122112111111111111111111111", "positions_angstrom": [[1.491, 1.993, 9.021], [2.516, 3.638, 10.786], [9.067, 2.102, 5.515], [5.119, 5.24, 15.936], [9.126, 8.83, 7.673], [0.06, 3.736, 12.514], [10.117, 4.784, 8.397], [3.852, 3.66, 6.684], [1.049, 8.034, 7.74], [5.595, 8.453, 9.979], [8.272, 7.332, 5.672], [5.706, 0.946, 8.242], [7.054, 2.155, 9.985], [0.208, 10.17, 9.241], [5.2, 6.271, 7.299], [8.322, 10.027, 5.478], [3.523, 3.583, 8.244], [0.444, 1.123, 9.956], [2.873, 4.98, 11.694], [4.472, 5.2, 11.584], [1.148, 8.285, 12.247], [2.605, 4.09, 5.772], [10.39, 8.672, 8.675], [0.95, 0.95, 11.455], [9.858, 6.236, 12.061], [8.262, 2.354, 11.073], [6.493, 9.381, 10.928], [9.705, 4.655, 11.569], [1.323, 4.971, 6.146], [8.034, 4.657, 5.869], [4.728, 7.453, 6.293], [4.507, 6.543, 8.746], [7.152, 0.854, 8.993], [3.943, 8.838, 6.589], [3.104, 8.215, 10.557], [4.949, 4.838, 6.594], [10.123, 4.747, 9.985], [9.481, 3.463, 7.693], [6.614, 1.457, 5.796], [8.233, 0.871, 7.774], [0.058, 4.29, 5.407], [7.543, 10.092, 9.911], [4.13, 2.077, 12.686], [4.174, 8.003, 9.382], [1.112, 4.947, 7.774], [1.286, 8.006, 6.127], [9.538, 1.947, 10.136], [3.778, 1.493, 10.155], [4.82, 10.1, 6.162], [6.773, 6.34, 7.56], [8.176, 3.99, 11.508], [10.332, 7.715, 9.988], [9.26, 3.594, 6.076], [5.319, 1.043, 6.652], [2.877, 2.706, 9.488], [9.933, 0.569, 16.674], [4.138, 0.855, 11.621], [9.29, 6.03, 7.758], [9.034, 8.709, 6.048], [0.013, 8.662, 5.399], [8.076, 6.075, 6.676], [2.578, 8.879, 5.738], [1.52, 6.485, 5.65], [8.101, 0.973, 6.151], [7.269, 8.637, 12.095], [2.803, 8.631, 12.101], [0.543, 7.07, 11.287], [1.808, 6.075, 11.109], [3.565, 8.89, 8.168], [4.25, 2.17, 6.256], [5.536, 0.043, 11.568], [8.064, 1.505, 12.398], [6.9, 5.385, 23.895], [2.478, 8.972, 15.384], [4.188, 5.622, 23.995], [4.764, 9.227, 20.421], [4.137, 0.801, 19.583], [10.389, 6.878, 19.542], [2.392, 3.456, 20.598], [4.304, 1.72, 24.034], [8.212, 0.271, 24.037], [3.579, 5.689, 16.139], [2.304, 1.859, 15.32], [8.891, 7.64, 20.52], [5.181, 8.023, 16.258], [6.969, 7.313, 23.208], [1.406, 3.578, 22.425], [5.266, 7.335, 24.428], [10.486, 3.503, 24.014], [0.274, 2.155, 19.015], [2.231, 7.084, 20.904], [2.362, 1.796, 19.447], [8.027, 7.33, 16.556], [7.06, 3.823, 18.6], [8.309, 1.349, 21.663], [9.514, 9.538, 19.812], [9.562, 9.093, 23.83], [6.402, 10.405, 20.451], [9.546, 6.42, 17.608], [7.677, 9.574, 14.687], [9.436, 1.032, 20.004], [8.028, 8.071, 24.601], [8.315, 6.195, 22.064], [9.178, 5.122, 23.588], [5.695, 1.969, 22.601], [6.064, 0.691, 18.472], [2.718, 2.129, 22.952], [4.898, 5.409, 22.18], [3.391, 9.565, 21.871], [2.334, 5.035, 23.432], [2.983, 0.012, 24.194], [8.487, 9.026, 22.119], [6.39, 3.891, 22.446], [5.242, 7.334, 19.796], [1.467, 0.156, 20.41], [6.767, 4.067, 20.507], [10.261, 6.782, 24.074], [4.177, 8.949, 23.664], [6.38, 7.746, 17.867], [3.613, 9.246, 16.994], [4.635, 3.67, 24.509], [5.496, 0.03, 24.154], [8.023, 3.309, 23.493], [10.312, 9.087, 14.807], [2.068, 0.013, 17.59], [8.827, 9.332, 16.289], [10.376, 8.254, 17.308], [9.389, 1.814, 23.371], [7.87, 1.83, 18.898], [0.21, 0.365, 23.982], [2.601, 2.964, 17.795], [3.9, 2.294, 16.434], [6.832, 0.129, 22.528], [1.053, 0.014, 15.57], [0.412, 5.458, 16.472], [2.881, 7.363, 23.89], [1.691, 0.233, 22.461], [2.882, 7.849, 18.269], [1.298, 6.84, 22.683], [5.803, 8.784, 22.261], [0.263, 1.846, 21.828], [0.126, 5.166, 22.05], [0.84, 8.809, 22.797], [5.58, 2.641, 17.944], [5.59, 3.931, 12.969], [5.959, 8.137, 14.054], [8.812, 4.397, 17.826], [0.265, 1.07, 14.061], [1.105, 8.824, 19.063], [3.483, 5.879, 19.634], [7.829, 6.902, 19.099], [5.117, 9.322, 18.445], [9.334, 10.107, 12.914], [5.027, 3.631, 15.431], [4.776, 0.533, 16.645], [5.928, 5.412, 17.41], [7.361, 9.672, 17.717], [3.616, 7.773, 13.179], [3.109, 10.226, 12.247], [5.874, 5.796, 14.585], [0.18, 3.051, 16.954], [1.956, 6.627, 14.9], [1.645, 2.378, 13.005], [2.59, 4.665, 13.274]]}, "structure_after_r2SCAN": {"cell_angstrom": [10.5, 10.5, 30.0], "elements": "O O O Si O O Si Si O O O O O O Si O O Si Si O O O Si O O Si Si Si Si O O O Si Si O O O O O O O O O Si O Si O O O O O O Si Si Si O Si O Si O Si O O Si O Si Si O O O O O O O Hf Hf O O O Hf O O O Hf O Hf Hf O O O O Hf O Hf O O Hf O Hf O Hf O O Hf O Hf O O O O O O Hf O O O O Hf Hf Hf O O O O O Hf O Hf O O O Hf Hf Hf O O Hf O Hf O O O O O Nd Nd O O Dy Nd O O Nd O O O O O O O Nd Nd Dy O", "tags": "01010100010011000111100111110000001010000111001100110011100000001111001121211112211112222111111121111222212212222111221122211112121121122122112111111111111111111111", "positions_angstrom": [[1.491, 1.993, 9.021], [2.497, 3.537, 10.813], [9.067, 2.102, 5.515], [5.277, 4.821, 15.547], [9.126, 8.83, 7.673], [-0.087, 3.601, 12.419], [10.117, 4.784, 8.397], [3.852, 3.66, 6.684], [1.049, 8.034, 7.74], [5.722, 8.458, 9.816], [8.272, 7.332, 5.672], [5.706, 0.946, 8.242], [7.047, 2.241, 9.878], [0.187, 10.2, 9.188], [5.2, 6.271, 7.299], [8.322, 10.027, 5.478], [3.523, 3.583, 8.244], [0.421, 1.117, 9.946], [2.919, 4.918, 11.639], [4.51, 5.051, 11.563], [1.466, 8.078, 12.347], [2.605, 4.09, 5.772], [10.39, 8.672, 8.675], [0.796, 0.9, 11.503], [10.054, 6.227, 12.075], [8.239, 2.53, 10.947], [6.541, 9.366, 10.846], [9.746, 4.706, 11.525], [1.323, 4.971, 6.146], [8.034, 4.657, 5.869], [4.728, 7.453, 6.293], [4.507, 6.543, 8.746], [7.152, 0.854, 8.993], [3.943, 8.838, 6.589], [3.236, 8.236, 10.563], [4.949, 4.838, 6.594], [10.202, 4.76, 9.967], [9.481, 3.463, 7.693], [6.614, 1.457, 5.796], [8.233, 0.871, 7.774], [0.058, 4.29, 5.407], [7.634, 10.164, 9.945], [4.208, 2.069, 12.586], [4.236, 8.015, 9.353], [1.112, 4.947, 7.774], [1.286, 8.006, 6.127], [9.512, 1.96, 10.133], [3.782, 1.444, 10.088], [4.82, 10.1, 6.162], [6.773, 6.34, 7.56], [8.164, 4.177, 11.309], [10.458, 7.783, 10.05], [9.26, 3.594, 6.076], [5.319, 1.043, 6.652], [2.888, 2.68, 9.473], [10.007, 0.093, 16.754], [4.168, 0.83, 11.561], [9.29, 6.03, 7.758], [9.034, 8.709, 6.048], [0.013, 8.662, 5.399], [8.076, 6.075, 6.676], [2.578, 8.879, 5.738], [1.52, 6.485, 5.65], [8.101, 0.973, 6.151], [7.407, 8.659, 11.969], [3.037, 8.618, 12.132], [0.747, 7.054, 11.278], [1.942, 6.018, 10.91], [3.565, 8.89, 8.168], [4.25, 2.17, 6.256], [5.561, 0.008, 11.462], [7.811, 1.879, 12.35], [7.041, 4.982, 23.317], [2.385, 8.761, 14.896], [4.329, 5.219, 23.417], [4.834, 8.829, 19.911], [4.181, 0.467, 19.141], [10.453, 6.386, 18.867], [2.502, 3.168, 19.985], [4.446, 1.316, 23.457], [8.353, -0.133, 23.459], [3.713, 5.047, 15.921], [2.553, 1.29, 14.763], [9.035, 7.181, 19.959], [5.185, 7.612, 15.808], [7.111, 6.909, 22.631], [1.547, 3.175, 21.848], [5.408, 6.932, 23.85], [10.627, 3.099, 23.436], [0.31, 1.87, 18.572], [2.24, 6.764, 20.215], [2.379, 1.443, 18.899], [8.023, 7.06, 15.992], [7.108, 3.428, 18.074], [8.523, 0.864, 21.025], [9.623, 9.011, 19.189], [9.704, 8.689, 23.252], [6.455, 10.023, 19.905], [9.54, 6.037, 17.032], [7.647, 9.575, 14.514], [9.484, 0.555, 19.22], [8.17, 7.667, 24.024], [8.456, 5.792, 21.486], [9.319, 4.718, 23.011], [5.836, 1.565, 22.024], [6.009, 0.358, 17.992], [2.86, 1.725, 22.375], [5.039, 5.006, 21.602], [3.481, 9.129, 21.324], [2.475, 4.631, 22.854], [3.124, -0.392, 23.616], [8.628, 8.622, 21.542], [6.531, 3.487, 21.869], [5.215, 6.918, 19.191], [1.524, -0.27, 19.834], [6.995, 3.671, 19.977], [10.402, 6.378, 23.497], [4.319, 8.546, 23.086], [6.373, 7.399, 17.418], [3.688, 8.926, 16.37], [4.776, 3.266, 23.931], [5.637, -0.374, 23.577], [8.164, 2.906, 22.915], [10.238, 9.251, 14.386], [2.17, -0.393, 17.189], [8.875, 9.037, 15.984], [10.498, 7.781, 16.627], [9.53, 1.411, 22.794], [7.863, 1.448, 18.277], [0.351, -0.039, 23.404], [2.595, 2.518, 17.198], [4.028, 1.978, 15.9], [6.973, -0.274, 21.951], [1.092, -0.164, 15.346], [0.477, 5.048, 16.003], [3.022, 6.959, 23.312], [1.833, -0.171, 21.883], [2.811, 7.3, 17.357], [1.439, 6.436, 22.105], [5.944, 8.38, 21.684], [0.474, 1.464, 21.321], [0.26, 4.783, 21.467], [0.981, 8.405, 22.22], [5.517, 2.33, 17.524], [5.881, 3.652, 12.662], [6.289, 7.748, 13.804], [8.796, 4.031, 17.178], [0.043, 1.468, 14.421], [1.213, 8.355, 18.507], [3.44, 5.484, 18.845], [7.894, 6.547, 18.559], [5.022, 8.966, 17.947], [9.043, 10.457, 12.9], [5.338, 3.24, 14.984], [4.858, 0.202, 16.156], [6.083, 5.048, 16.985], [7.334, 9.277, 17.341], [4.145, 7.897, 13.024], [3.104, 10.25, 12.183], [6.01, 5.464, 14.235], [0.107, 2.738, 16.437], [2.072, 6.322, 14.932], [1.614, 2.362, 12.932], [2.406, 4.675, 13.182]]}, "notes_on_the_results": {"known_limit": "Where our DFT code holds a lanthanide's 4f shell in the core, it uses pslibrary's PAW files with an added f projector. That projector was set by agreement with VASP, so a repeat in VASP isn't wholly independent. "}, "run_times": ["melt and quench of 2 cells with the learned potential PET-MAD, 64 runs (164 atoms): 2,217 to 6,336 s each on 4 vCPUs (AMD EPYC, Intel Xeon).", "r²SCAN relaxation in our DFT code, 128 runs (164 atoms): 153 to 1,060 s each on 16 vCPUs (AMD EPYC, Intel Xeon).", "HSE06 single point in our DFT code, 4 runs (164 atoms): 430 to 1,171 s each on 16 vCPUs (AMD EPYC, Intel Xeon)."]}